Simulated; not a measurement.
{"formula": "RbBa2V2F11", "space_group": "I4/mmm", "property": "orbital make-up of the electronic states", "method": {"name": "r²SCAN+U (U = 1 eV on V), with Löwdin's projections of the states", "program": "our DFT code", "known_error": "In our tests on eleven compounds of Cr to Ni, VASP's U, which acts on other orbitals than our DFT code's, gave the d states 1 to 9 points more of the valence edge, in one made the lowest empty state another band's, and moved the d states' centre up by up to 0.4 eV and the anion's p down by up to 0.6 in the five where those were compared, while another choice of orbitals often changes a share by 10 to 60% of itself."}, "notes": ["Our DFT code projects the states on free atoms' orbitals, made orthogonal by Löwdin's method, and our own script averages over energy, so counts and shares are approximate.", "A shell's centre is the mean energy of the middle 80% of its filled states, over all its element's atoms, and its marks are the means around their 10% and 90% points. Its count includes its share of the bonds, so a formally empty shell has one too.", "What a shell has below the lowest energy that is counted, as in the 2s bands of N, O and F, is left out, so its count can be short.", "Energies are from the valence-band top, and states are counted down to −12 eV, or −17 for Rb 4p and Ba 5p. A shell may have gaps between its marks, so its centre is a mean and needn't be a level. Weight in a distant band can pull a mark far out, and the centre too.", "The U lowers the filled states of the shell that it acts on and raises the empty ones, so these figures depend on its size.", "The shares of the highest filled and the lowest empty state are means over any states that are degenerate with them. Those within 0.3 eV can differ, since a flatter band nearby can outweigh that state.", "The rest of the states lies in shells that aren't named, such as most elements' outer s, or in no orbital, as between the atoms. Most metals' empty p shells aren't projected on, so their neighbours' counts and shares take in part of that weight.", "The empty d shell of Ba is projected on for the shares, and not for the counts.", "The d shell of Ba is wide enough to take in part of the neighbours' states, so its weight in the filled states can be too high.", "These states are calculated without spin–orbit coupling, which would split Ba 5p and Rb 4p.", "The remaining notes are on the crystal's structure and ground state.", "In our tests on five chlorides and bromides, the gap in r²SCAN with a U was up to 1.5 eV too narrow. We have tested no fluoride, whose gap may be several eV too narrow.", "r²SCAN+U can choose the wrong magnetic order, or give one to a crystal that really has none."], "caution": "The crystal's structure or ground state is in some doubt; see the notes after the results.", "structure": {"cell": {"a": 5.852, "c": 15.851}, "sites": [["Rb", "2a", 0, 0, 0], ["Ba", "4d", 0, 0.5, 0.25], ["V", "4e", 0, 0, 0.3772], ["F", "2b", 0, 0, 0.5], ["F", "4e", 0, 0, 0.2519], ["F", "16m", 0.2312, 0.2312, 0.3681]], "relaxed_in": "r²SCAN+U (U = 1 eV on V)", "starting_structure": "a calculated one, made by putting other elements into a structure from the Materials Project or the Crystallography Open Database and relaxing it with the learned potential PET-OMat"}, "values": {"filled_shells": {"Rb 4p": {"electrons_per_atom": 6.0, "centre_eV": -9.88, "lower_mark_eV": -9.9, "upper_mark_eV": -9.8}, "Ba 5p": {"electrons_per_atom": 6.0, "centre_eV": -11.89, "lower_mark_eV": -12.1, "upper_mark_eV": -10.9}, "V 3d": {"electrons_per_atom": 2.9, "centre_eV": -2.38, "lower_mark_eV": -5.8, "upper_mark_eV": 0.0}, "F 2p": {"electrons_per_atom": 5.7, "centre_eV": -4.69, "lower_mark_eV": -5.8, "upper_mark_eV": -3.8}}, "shares_within_0.3_eV_of_the_valence_band_top_percent": {"V 3d": 81, "F 2p": 17, "the rest": 1}, "shares_within_0.3_eV_of_the_conduction_band_bottom_percent": {"V 3d": 87, "F 2p": 11, "Ba 5d": 1, "the rest": 1}, "shares_of_the_highest_filled_state_percent": {"V 3d": 81, "F 2p": 18, "the rest": 1}, "shares_of_the_lowest_empty_state_percent": {"V 3d": 87, "F 2p": 10, "Ba 5d": 1, "the rest": 2}}, "ground_state": {"method": "r²SCAN+U", "program": "our DFT code", "energy_above_hull_meV_per_atom": 17, "magnetic_order": "antiferromagnetic"}, "notes_on_the_results": {"notes": ["The highest energy at which Rb 4p holds most of the states is −9.82 eV, and the next band begins 3.35 eV above that. The highest energy at which Ba 5p holds most of the states is −11.67 eV, and the next band begins 1.75 eV above that.", "The remaining notes are on the crystal's structure and ground state.", "The electrons with a U may settle in several states, and this is the lowest that a search found in this cell."]}, "run_times": {"this_property": ["Our DFT code, r²SCAN+U single point with density of states, 2 runs (16 atoms, 5×5×5 k-mesh, 10×10×10 k-mesh for the density of states, spin-polarised): 2.7 to 3.9 min each on 16 vCPUs.", "Of these, the runs added for the analysis of the shells (methods run: r²SCAN+U) used 62 vCPU-minutes.", "Of these, the runs added for the analysis of the band edges (methods run: r²SCAN+U) used 43 vCPU-minutes.", "A calculation may also rest on runs that weren't added for it."]}}